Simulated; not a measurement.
{"formula": "HfZrBiAs", "space_group": "P6_3mc", "property": "optical response and colour of a metal", "method": {"name": "r²SCAN", "program": "dft", "known_error": "In our tests on 21 metals, its reflectance near 633 nm missed the measured one by 4 percentage points in the median, but by 19 to 28 in copper, TiN and AuAl₂, and in an earlier test by 38 in VN."}, "notes": ["The spectrum is that of independent particles, without local fields or spin–orbit coupling. The free electrons' damping isn't calculated, but taken as 0.1 eV. The transitions between bands are smeared by 0.1 eV, and their lifetimes, which would smooth peaks and dips, are left out.", "A reflectance is a flat surface's at normal incidence, and the colour is that of its mirror reflection in daylight. They and ε are means over polarisations. The film is free-standing and has that mean ε, and the sunlight is AM1.5G. The sphere is far smaller than the wavelength, and a value for a range is a mean over photon energy. The dip is the lowest clear local minimum from 390 to 750 nm, and its place is only rough.", "The lowest plasmon is taken as the first energy at which ε₁ rises through zero with an ε₂ under 2, or under 5 if that zero is sharp. The strongest peak of energy loss can lie far higher. Over 8 eV ε₁ often grazes zero, so the plasmon can be many eV wide, and another zero could have counted. Its energy hasn't been tested against measurement."], "values": {"unscreened_plasma_energy_of_free_electrons_eV": 2.37, "least_unscreened_plasma_energy_over_polarisations_eV": 2.14, "polarisation_of_plasmon_and_onset": "across c", "lowest_plasmon_eV": 17.54, "interband_onset_eV": null, "reflectance_percent": {"450 nm": 50, "550 nm": 44, "633 nm": 45, "650 nm": 44}, "permittivity_at_633_nm": {"ε1": 7.1, "ε2": 17}, "dip_in_reflectance": {"wavelength_nm": 670, "reflectance_percent": 44}, "interband_ε2": {"0.5 eV": 57, "0.75 eV": 41, "1 eV": 33, "1.25 eV": 28, "1.5 eV": 20, "2 eV": 17, "3 eV": 20, "5 eV": 9.2}, "colour_CIELAB": {"L*": 73, "a*": 3, "b*": -4, "C*": 5}, "sunlight_absorbed_by_an_opaque_piece_percent": 48, "daylight_through_a_10_nm_film_percent": 27, "width_of_hyperbolic_range_eV": 0.0, "absorption_of_a_small_sphere_in_water_um2_per_um3": {"400 to 700 nm": 11, "700 to 1350 nm": 6.1}, "mean_interband_ε2_from_800_to_2500_nm": 34}, "structure": {"cell": {"a": 3.952, "c": 13.466}, "sites": [["Hf", "2b", "1/3", "2/3", 0], ["Zr", "2b", "1/3", "2/3", 0.2933], ["Bi", "2b", "1/3", "2/3", 0.6453], ["As", "2a", 0, 0, 0.399]], "relaxed_in": "r²SCAN", "starting_structure": "a calculated one from the Open Quantum Materials Database"}, "ground_state": {"method": "r²SCAN", "program": "dft", "energy_above_hull_meV_per_atom": 0, "magnetic_order": "none"}, "notes_on_the_results": {"notes": ["The free electrons' plasma energy is 2.37 eV (2.5 across c and 2.1 along c). The plasmon is given for light polarised across c, where the crystal conducts best. That polarisation's ε₁ first rises through zero at 0.56 eV, but with an ε₂ of 55 that is too damped to count as a plasmon. The lowest zero that is sharp, or has little loss, is the plasmon at 17.54 eV.", "Up to 8 eV, the mean ε₂ of the transitions between bands has a local peak of 20 at 3.0 eV. For light polarised across c, the ε₂ of the transitions between bands is already over 1 at 0.3 eV, the lowest energy that is looked at, so no onset is given. A clear window, in which it stays under 1 just above the plasmon, is looked for only where the plasmon lies under 5 eV.", "At 633 nm, depending on the polarisation, it reflects 42% across c and 52% along c, a contrast of 10 points.", "The absorption of a small sphere of it in water has no strong, clear peak between 0.5 and 5 eV, but rises to 53 μm² per μm³ by 5 eV. The sphere's plasmon needs ε₁ near −3.5 and a small ε₂.", "From 3.26 eV to 4.19 eV, ε₁ is negative for one polarisation and positive for another, and that is the widest of several such stretches. But to count as hyperbolic it has to be larger in size than ε₂ in both, and no such range is 0.05 eV wide. Within that stretch it comes nearest at 3.50 eV, where ε is −1.6 + 14i across c and 1.4 + 12i along c."]}, "run_times": {"this_property": ["r²SCAN single point with independent-particle optics (8 atoms, 484 k-points, 142 bands, k·p interpolation between the k-points): 2.7 min on 4 vCPUs (Intel Xeon)."]}}